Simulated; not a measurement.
{"material": "amorphous Ga₀.₉Al₀.₁O₁.₀₉N₀.₂₇ on GaN", "family": "amorphous insulators on GaN and silicon carbide", "design": {"channel": "GaN", "host": "Ga", "guest": "Al", "share": 0.1, "nitrogen": 0.2}, "what": "one periodic stack of amorphous Ga₀.₉Al₀.₁O₁.₀₉N₀.₂₇ and GaN(0001), with two interfaces", "formula": "Al6Ga171H18N137O69", "method": "Quenched from the melt with the learned potential PET-MAD, and partly relaxed in r²SCAN with the channel's inner planes held. The barriers use this stack's line-up, HSE06 edges for the channel, and dielectric-dependent PBE0 edges for the vibrating glass. The channel is two mirrored halves, whose backs are capped with hydrogen and face each other across a gap.", "check_against_measurements": {"summary": "Barriers for holes were compared with 18 photoemission values from three groups, mostly of simple oxides on GaN. A change of insulator within one group's values was 0.63 eV off, against 1.03 eV for predicting no change, but among the metal oxides alone it was hardly better than predicting no change. Barriers for electrons failed the same check (1.6 eV off, no better than no change), and oxynitrides, the interface's own dipole and the other properties are unchecked.", "properties": {"barrier for holes": {"bar": "missed, with an error in a change of 0.63 eV, where 0.5 was allowed and predicting no change gives 1.03", "least_change_taken_as_resolved": "0.65 eV"}}, "failed": {"barrier for electrons": "an error in a change of 1.63 eV, against a bar of 0.50 and 1.60 for predicting no change"}}, "known_limit": "Against 12 measured cases on GaN and SiC, ten of this method's conduction edges were within about 0.8 eV, as often high as low. MgO's was about 3 eV too low, and that of an oxide of Al and Ti 1.5 eV too high. So a change in the barrier for electrons between insulators was no better than predicting none.", "caveats": ["By our own rule, a cell is partly crystallised if its cations' strongest Bragg peak is over half a perfect crystal's. Glassy ones have 0.15 to 0.4 of it, and some lie between.", "The hybrid's gaps of these glasses can miss those of real films by about 2 eV either way. Silica's is 9.9 eV against a measured 8.9 (Afanas'ev and Stesmans, 2000), and MgO's barriers on GaN are 2.3 eV for holes and 0.1 for electrons, against a measured 1.2 and 2.8 (Supardan and colleagues, 2019)."], "against_photoemission": "This very pair wasn't compared. In the check's Ga₂O₃ on GaN, the insulator's conduction edge over the channel's valence edge is 0.38 eV below one group's measured value, and the barrier for holes is within 0.1 eV of one group's measured value. Nitrogen moves the valence edge, and this design may miss by another amount.", "quench_ps": 13.8, "partly_crystallised": false, "strongest_bragg_peak_of_the_cations": 0.225, "barriers_ev": {"electrons": -0.348, "holes": 1.249}, "r2scan_gap_at_one_k_point_ev": 1.694, "largest_force_left_ev_angstrom": 0.091, "structure_from_learned_potential": {"lattice_angstrom": [[9.567, 5.524, 0.0], [-9.567, 5.524, 0.0], [0.0, 0.0, 47.978]], "sites_fractional": [["Ga", 0.9944, 0.5026, 0.5855], ["Ga", 0.1594, 0.831, 0.5835], ["Ga", 0.9957, 0.9976, 0.587], ["Ga", 0.1631, 0.3351, 0.5847], ["Ga", 0.3263, 0.6733, 0.5875], ["Ga", 0.3298, 0.1681, 0.5859], ["Ga", 0.4975, 0.5026, 0.5862], ["Ga", 0.6619, 0.8342, 0.5825], ["Ga", 0.4969, 0.0001, 0.5836], ["Ga", 0.6646, 0.3399, 0.5852], ["Ga", 0.8302, 0.6699, 0.5796], ["Ga", 0.831, 0.1697, 0.5846], ["N", 0.1587, 0.6655, 0.5709], ["N", 0.3289, 0.0006, 0.5719], ["N", 0.1621, 0.1663, 0.5722], ["N", 0.331, 0.5044, 0.5735], ["N", 0.4942, 0.8332, 0.5708], ["N", 0.4961, 0.3353, 0.5721], ["N", 0.6579, 0.6651, 0.5703], ["N", 0.8335, 0.0031, 0.5714], ["N", 0.6642, 0.1715, 0.5716], ["N", 0.8292, 0.5, 0.5701], ["N", 0.9988, 0.8395, 0.5697], ["N", 0.9985, 0.3376, 0.5719], ["Ga", 0.1657, 0.6661, 0.5308], ["Ga", 0.3328, 0.0003, 0.531], ["Ga", 0.1658, 0.166, 0.5313], ["Ga", 0.3334, 0.5013, 0.5318], ["Ga", 0.4984, 0.8327, 0.5306], ["Ga", 0.4996, 0.3337, 0.5312], ["Ga", 0.6643, 0.6658, 0.53], ["Ga", 0.8346, 0.0008, 0.5309], ["Ga", 0.6667, 0.1676, 0.5309], ["Ga", 0.8332, 0.4989, 0.5301], ["Ga", 0.0009, 0.8356, 0.5299], ["Ga", 0.0, 0.3342, 0.531], ["N", 0.0, 0.5, 0.5173], ["N", 0.1667, 0.8333, 0.5173], ["N", 0.0, 0.0, 0.5173], ["N", 0.1667, 0.3333, 0.5173], ["N", 0.3333, 0.6667, 0.5173], ["N", 0.3333, 0.1667, 0.5173], ["N", 0.5, 0.5, 0.5173], ["N", 0.6667, 0.8333, 0.5173], ["N", 0.5, 0.0, 0.5173], ["N", 0.6667, 0.3333, 0.5173], ["N", 0.8333, 0.6667, 0.5173], ["N", 0.8333, 0.1667, 0.5173], ["Ga", 0.0, 0.5, 0.4765], ["Ga", 0.1667, 0.8333, 0.4765], ["Ga", 0.0, 0.0, 0.4765], ["Ga", 0.1667, 0.3333, 0.4765], ["Ga", 0.3333, 0.6667, 0.4765], ["Ga", 0.3333, 0.1667, 0.4765], ["Ga", 0.5, 0.5, 0.4765], ["Ga", 0.6667, 0.8333, 0.4765], ["Ga", 0.5, 0.0, 0.4765], ["Ga", 0.6667, 0.3333, 0.4765], ["Ga", 0.8333, 0.6667, 0.4765], ["Ga", 0.8333, 0.1667, 0.4765], ["N", 0.1667, 0.6667, 0.4632], ["N", 0.3333, 1.0, 0.4632], ["N", 0.1667, 0.1667, 0.4632], ["N", 0.3333, 0.5, 0.4632], ["N", 0.5, 0.8333, 0.4632], ["N", 0.5, 0.3333, 0.4632], ["N", 0.6667, 0.6667, 0.4632], ["N", 0.8333, 1.0, 0.4632], ["N", 0.6667, 0.1667, 0.4632], ["N", 0.8333, 0.5, 0.4632], ["N", 0.0, 0.8333, 0.4632], ["N", 1.0, 0.3333, 0.4632], ["Ga", 0.1667, 0.6667, 0.4224], ["Ga", 0.3333, 1.0, 0.4224], ["Ga", 0.1667, 0.1667, 0.4224], ["Ga", 0.3333, 0.5, 0.4224], ["Ga", 0.5, 0.8333, 0.4224], ["Ga", 0.5, 0.3333, 0.4224], ["Ga", 0.6667, 0.6667, 0.4224], ["Ga", 0.8333, 1.0, 0.4224], ["Ga", 0.6667, 0.1667, 0.4224], ["Ga", 0.8333, 0.5, 0.4224], ["Ga", 0.0, 0.8333, 0.4224], ["Ga", 1.0, 0.3333, 0.4224], ["N", 0.0, 0.5, 0.4091], ["N", 0.1667, 0.8333, 0.4091], ["N", 0.0, 0.0, 0.4091], ["N", 0.1667, 0.3333, 0.4091], ["N", 0.3333, 0.6667, 0.4091], ["N", 0.3333, 0.1667, 0.4091], ["N", 0.5, 0.5, 0.4091], ["N", 0.6667, 0.8333, 0.4091], ["N", 0.5, 0.0, 0.4091], ["N", 0.6667, 0.3333, 0.4091], ["N", 0.8333, 0.6667, 0.4091], ["N", 0.8333, 0.1667, 0.4091], ["Ga", 0.0, 0.5, 0.3683], ["Ga", 0.1667, 0.8333, 0.3683], ["Ga", 0.0, 0.0, 0.3683], ["Ga", 0.1667, 0.3333, 0.3683], ["Ga", 0.3333, 0.6667, 0.3683], ["Ga", 0.3333, 0.1667, 0.3683], ["Ga", 0.5, 0.5, 0.3683], ["Ga", 0.6667, 0.8333, 0.3683], ["Ga", 0.5, 0.0, 0.3683], ["Ga", 0.6667, 0.3333, 0.3683], ["Ga", 0.8333, 0.6667, 0.3683], ["Ga", 0.8333, 0.1667, 0.3683], ["N", 0.1667, 0.6667, 0.3549], ["N", 0.3333, 1.0, 0.3549], ["N", 0.1667, 0.1667, 0.3549], ["N", 0.3333, 0.5, 0.3549], ["N", 0.5, 0.8333, 0.3549], ["N", 0.5, 0.3333, 0.3549], ["N", 0.6667, 0.6667, 0.3549], ["N", 0.8333, 1.0, 0.3549], ["N", 0.6667, 0.1667, 0.3549], ["N", 0.8333, 0.5, 0.3549], ["N", 0.0, 0.8333, 0.3549], ["N", 1.0, 0.3333, 0.3549], ["H", 0.3333, 1.0, 0.3337], ["H", 0.1667, 0.1667, 0.3337], ["H", 0.3333, 0.5, 0.3337], ["H", 0.5, 0.8333, 0.3337], ["H", 0.6667, 0.6667, 0.3337], ["H", 0.6667, 0.1667, 0.3337], ["H", 0.8333, 0.5, 0.3337], ["H", 0.0, 0.8333, 0.3337], ["H", 1.0, 0.3333, 0.3337], ["Ga", 1.0, 0.4918, 0.9995], ["Ga", 0.1736, 0.8288, 0.9968], ["Ga", 0.0036, 0.993, 0.9968], ["Ga", 0.1688, 0.3258, 0.0005], ["Ga", 0.3405, 0.6644, 0.9986], ["Ga", 0.3333, 0.1618, 0.001], ["Ga", 0.5048, 0.4978, 0.0002], ["Ga", 0.669, 0.829, 0.0039], ["Ga", 0.5048, 0.9986, 0.0008], ["Ga", 0.665, 0.3305, 0.0012], ["Ga", 0.8384, 0.6583, 0.999], ["Ga", 0.8365, 0.1589, 0.0037], ["N", 0.1693, 0.6592, 0.0117], ["N", 0.3377, 0.9975, 0.0134], ["N", 0.1648, 0.1584, 0.0135], ["N", 0.3359, 0.4964, 0.0124], ["N", 0.501, 0.831, 0.0146], ["N", 0.4995, 0.3305, 0.0141], ["N", 0.6723, 0.6603, 0.0139], ["N", 0.8399, 0.9935, 0.0146], ["N", 0.6697, 0.1651, 0.0137], ["N", 0.8355, 0.4924, 0.0139], ["N", 0.0052, 0.8279, 0.0117], ["N", 0.0037, 0.329, 0.014], ["Ga", 0.1672, 0.6663, 0.053], ["Ga", 0.3333, 0.9992, 0.0538], ["Ga", 0.1655, 0.1648, 0.0539], ["Ga", 0.3337, 0.5, 0.0536], ["Ga", 0.4993, 0.833, 0.0546], ["Ga", 0.4996, 0.333, 0.0544], ["Ga", 0.6679, 0.6649, 0.0543], ["Ga", 0.8355, 0.9989, 0.0547], ["Ga", 0.6664, 0.1665, 0.0545], ["Ga", 0.834, 0.4995, 0.0542], ["Ga", 0.0011, 0.8331, 0.0527], ["Ga", 0.0012, 0.3339, 0.0544], ["N", 0.0, 0.5, 0.0675], ["N", 0.1667, 0.8333, 0.0675], ["N", 0.0, 0.0, 0.0675], ["N", 0.1667, 0.3333, 0.0675], ["N", 0.3333, 0.6667, 0.0675], ["N", 0.3333, 0.1667, 0.0675], ["N", 0.5, 0.5, 0.0675], ["N", 0.6667, 0.8333, 0.0675], ["N", 0.5, 0.0, 0.0675], ["N", 0.6667, 0.3333, 0.0675], ["N", 0.8333, 0.6667, 0.0675], ["N", 0.8333, 0.1667, 0.0675], ["Ga", 0.0, 0.5, 0.1083], ["Ga", 0.1667, 0.8333, 0.1083], ["Ga", 0.0, 0.0, 0.1083], ["Ga", 0.1667, 0.3333, 0.1083], ["Ga", 0.3333, 0.6667, 0.1083], ["Ga", 0.3333, 0.1667, 0.1083], ["Ga", 0.5, 0.5, 0.1083], ["Ga", 0.6667, 0.8333, 0.1083], ["Ga", 0.5, 0.0, 0.1083], ["Ga", 0.6667, 0.3333, 0.1083], ["Ga", 0.8333, 0.6667, 0.1083], ["Ga", 0.8333, 0.1667, 0.1083], ["N", 0.1667, 0.6667, 0.1216], ["N", 0.3333, 1.0, 0.1216], ["N", 0.1667, 0.1667, 0.1216], ["N", 0.3333, 0.5, 0.1216], ["N", 0.5, 0.8333, 0.1216], ["N", 0.5, 0.3333, 0.1216], ["N", 0.6667, 0.6667, 0.1216], ["N", 0.8333, 1.0, 0.1216], ["N", 0.6667, 0.1667, 0.1216], ["N", 0.8333, 0.5, 0.1216], ["N", 0.0, 0.8333, 0.1216], ["N", 1.0, 0.3333, 0.1216], ["Ga", 0.1667, 0.6667, 0.1624], ["Ga", 0.3333, 1.0, 0.1624], ["Ga", 0.1667, 0.1667, 0.1624], ["Ga", 0.3333, 0.5, 0.1624], ["Ga", 0.5, 0.8333, 0.1624], ["Ga", 0.5, 0.3333, 0.1624], ["Ga", 0.6667, 0.6667, 0.1624], ["Ga", 0.8333, 1.0, 0.1624], ["Ga", 0.6667, 0.1667, 0.1624], ["Ga", 0.8333, 0.5, 0.1624], ["Ga", 0.0, 0.8333, 0.1624], ["Ga", 1.0, 0.3333, 0.1624], ["N", 0.0, 0.5, 0.1757], ["N", 0.1667, 0.8333, 0.1757], ["N", 0.0, 0.0, 0.1757], ["N", 0.1667, 0.3333, 0.1757], ["N", 0.3333, 0.6667, 0.1757], ["N", 0.3333, 0.1667, 0.1757], ["N", 0.5, 0.5, 0.1757], ["N", 0.6667, 0.8333, 0.1757], ["N", 0.5, 0.0, 0.1757], ["N", 0.6667, 0.3333, 0.1757], ["N", 0.8333, 0.6667, 0.1757], ["N", 0.8333, 0.1667, 0.1757], ["Ga", 0.0, 0.5, 0.2165], ["Ga", 0.1667, 0.8333, 0.2165], ["Ga", 0.0, 0.0, 0.2165], ["Ga", 0.1667, 0.3333, 0.2165], ["Ga", 0.3333, 0.6667, 0.2165], ["Ga", 0.3333, 0.1667, 0.2165], ["Ga", 0.5, 0.5, 0.2165], ["Ga", 0.6667, 0.8333, 0.2165], ["Ga", 0.5, 0.0, 0.2165], ["Ga", 0.6667, 0.3333, 0.2165], ["Ga", 0.8333, 0.6667, 0.2165], ["Ga", 0.8333, 0.1667, 0.2165], ["N", 0.1667, 0.6667, 0.2299], ["N", 0.3333, 1.0, 0.2299], ["N", 0.1667, 0.1667, 0.2299], ["N", 0.3333, 0.5, 0.2299], ["N", 0.5, 0.8333, 0.2299], ["N", 0.5, 0.3333, 0.2299], ["N", 0.6667, 0.6667, 0.2299], ["N", 0.8333, 1.0, 0.2299], ["N", 0.6667, 0.1667, 0.2299], ["N", 0.8333, 0.5, 0.2299], ["N", 0.0, 0.8333, 0.2299], ["N", 1.0, 0.3333, 0.2299], ["H", 0.3333, 1.0, 0.2511], ["H", 0.1667, 0.1667, 0.2511], ["H", 0.3333, 0.5, 0.2511], ["H", 0.5, 0.8333, 0.2511], ["H", 0.6667, 0.6667, 0.2511], ["H", 0.6667, 0.1667, 0.2511], ["H", 0.8333, 0.5, 0.2511], ["H", 0.0, 0.8333, 0.2511], ["H", 1.0, 0.3333, 0.2511], ["O", 0.6537, 0.4022, 0.8029], ["Ga", 0.0732, 0.0523, 0.728], ["Ga", 0.3198, 0.3316, 0.6401], ["N", 0.8339, 0.1752, 0.6245], ["O", 0.7442, 0.9412, 0.666], ["Ga", 0.8174, 0.7127, 0.7034], ["Al", 0.4111, 0.4831, 0.8937], ["Al", 0.5427, 0.6714, 0.9451], ["O", 0.7289, 0.7373, 0.9247], ["O", 0.4873, 0.5532, 0.7771], ["N", 0.9868, 0.9377, 0.8226], ["O", 0.7068, 0.933, 0.8201], ["O", 0.3573, 0.8714, 0.7271], ["Ga", 0.1682, 0.9918, 0.6403], ["N", 0.0099, 0.9866, 0.9557], ["Ga", 0.4816, 0.333, 0.944], ["O", 0.537, 0.2472, 0.9113], ["Ga", 0.943, 0.7519, 0.8172], ["Ga", 0.3394, 0.1975, 0.7538], ["O", 0.0298, 0.6737, 0.7881], ["O", 0.9998, 0.2187, 0.7942], ["N", 0.5297, 0.3259, 0.6743], ["Ga", 0.9874, 0.559, 0.6984], ["O", 0.1432, 0.3034, 0.962], ["Ga", 0.8381, 0.6628, 0.9265], ["Ga", 0.7099, 0.6547, 0.8618], ["O", 0.6413, 0.3316, 0.9625], ["O", 0.5649, 0.8686, 0.7588], ["O", 0.4645, 0.8077, 0.8624], ["Ga", 0.8095, 0.4183, 0.9425], ["O", 0.7481, 0.0533, 0.7216], ["O", 0.3305, 0.1901, 0.9633], ["Ga", 0.7831, 0.4409, 0.8328], ["N", 0.8104, 0.5009, 0.9075], ["O", 0.279, 0.4488, 0.8698], ["Ga", 0.8392, 0.2094, 0.8889], ["O", 0.7156, 0.9689, 0.9212], ["O", 0.3853, 0.7565, 0.6774], ["O", 0.0762, 0.6794, 0.6682], ["Ga", 0.5598, 0.1097, 0.8559], ["O", 0.5937, 0.6274, 0.8303], ["Ga", 0.9823, 0.2881, 0.9464], ["Ga", 0.6516, 0.2696, 0.6905], ["Ga", 0.1193, 0.3425, 0.6997], ["Ga", 0.9822, 0.6046, 0.8838], ["O", 0.9673, 0.4368, 0.961], ["O", 0.3686, 0.6098, 0.7376], ["O", 0.0459, 0.9281, 0.7587], ["O", 0.2746, 0.3487, 0.6786], ["O", 0.1528, 0.7035, 0.8679], ["O", 0.4391, 0.7768, 0.8046], ["Ga", 0.8144, 0.3258, 0.6409], ["O", 0.8274, 0.6843, 0.6169], ["O", 0.9533, 0.4984, 0.6239], ["O", 0.4358, 0.3748, 0.7334], ["N", 0.3461, 0.3208, 0.9146], ["O", 0.4819, 0.6529, 0.9096], ["Ga", 0.3811, 0.2878, 0.6984], ["O", 0.3903, 0.6959, 0.9605], ["Ga", 0.728, 0.8756, 0.7434], ["O", 0.1927, 0.5027, 0.7827], ["Ga", 0.9889, 0.1629, 0.6388], ["O", 0.8592, 0.0106, 0.766], ["N", 0.7831, 0.6645, 0.6653], ["Ga", 0.6323, 0.5647, 0.7972], ["O", 0.73, 0.8302, 0.8686], ["O", 0.6647, 0.064, 0.8776], ["O", 0.5753, 0.096, 0.8179], ["N", 0.992, 0.9918, 0.6301], ["Ga", 0.1499, 0.3255, 0.7687], ["O", 0.4343, 0.1305, 0.771], ["O", 0.9125, 0.4028, 0.816], ["N", 0.0664, 0.2329, 0.7336], ["O", 0.2927, 0.6859, 0.6232], ["O", 0.0094, 0.7637, 0.9097], ["Ga", 0.3307, 0.9927, 0.7038], ["Ga", 0.1021, 0.3456, 0.879], ["Ga", 0.6022, 0.9659, 0.7945], ["Ga", 0.7995, 0.8217, 0.6418], ["O", 0.5755, 0.4964, 0.8806], ["O", 0.4167, 0.8659, 0.9114], ["Ga", 0.355, 0.1562, 0.8971], ["Ga", 0.9549, 0.6617, 0.6395], ["O", 0.4891, 0.4821, 0.6266], ["Ga", 0.8732, 0.1859, 0.7532], ["O", 0.5064, 0.0039, 0.6221], ["O", 0.8093, 0.6924, 0.786], ["O", 0.8331, 0.1327, 0.9653], ["N", 0.3013, 0.9686, 0.665], ["N", 0.2162, 0.8404, 0.959], ["Al", 0.6472, 0.3874, 0.8899], ["O", 0.7812, 0.2425, 0.9247], ["O", 0.189, 0.0462, 0.9137], ["O", 0.2113, 0.2009, 0.7786], ["O", 0.5158, 0.5102, 0.9608], ["O", 0.5336, 0.1351, 0.7155], ["O", 0.6671, 0.8446, 0.6204], ["O", 0.6704, 0.3572, 0.625], ["Ga", 0.5824, 0.8548, 0.894], ["O", 0.5249, 0.9968, 0.9613], ["O", 0.9227, 0.3737, 0.7555], ["O", 0.9678, 0.407, 0.8778], ["Ga", 0.5137, 0.564, 0.7376], ["Ga", 0.1834, 0.1848, 0.9386], ["O", 0.6649, 0.3092, 0.8588], ["Ga", 0.8656, 0.976, 0.8442], ["O", 0.8384, 0.3953, 0.6803], ["Al", 0.8463, 0.0415, 0.693], ["O", 0.8552, 0.6151, 0.9625], ["O", 0.9782, 0.2007, 0.6773], ["Ga", 0.4654, 0.1273, 0.6455], ["N", 0.3267, 0.1672, 0.6263], ["Al", 0.3708, 0.8393, 0.9468], ["Ga", 0.3146, 0.6915, 0.7104], ["O", 0.6406, 0.1511, 0.6616], ["Ga", 0.3817, 0.6494, 0.7763], ["O", 0.1247, 0.8219, 0.6219], ["Ga", 0.6636, 0.0037, 0.6391], ["O", 0.9205, 0.9409, 0.7058], ["Ga", 0.017, 0.0302, 0.7883], ["N", 0.2622, 0.1105, 0.7179], ["N", 0.9305, 0.6555, 0.7224], ["O", 0.0164, 0.2374, 0.9117], ["Ga", 0.8239, 0.9125, 0.9425], ["O", 0.133, 0.5181, 0.7051], ["Ga", 0.3197, 0.8375, 0.8781], ["Ga", 0.555, 0.0085, 0.7368], ["N", 0.9436, 0.1701, 0.8575], ["Ga", 0.9481, 0.2649, 0.8262], ["Ga", 0.6353, 0.4864, 0.6495], ["Al", 0.6846, 0.0809, 0.943], ["O", 0.1572, 0.3148, 0.6242], ["Ga", 0.1127, 0.8933, 0.9374], ["Ga", 0.9535, 0.7279, 0.7578], ["N", 0.6809, 0.7097, 0.7269], ["O", 0.6667, 0.8188, 0.9663], ["Ga", 0.2692, 0.7762, 0.6524], ["N", 0.8584, 0.6222, 0.8484], ["Ga", 0.0151, 0.4999, 0.7826], ["Ga", 0.5488, 0.7692, 0.8339], ["O", 0.6782, 0.13, 0.7692], ["O", 0.3797, 0.0366, 0.8702], ["Ga", 0.5933, 0.2208, 0.7894]]}, "structure_after_r2scan": {"lattice_angstrom": [[9.567, 5.524, 0.0], [-9.567, 5.524, 0.0], [0.0, 0.0, 47.978]], "sites_fractional": [["Ga", 0.9945, 0.5036, 0.5855], ["Ga", 0.1596, 0.8319, 0.5834], ["Ga", 0.9958, 0.9984, 0.5869], ["Ga", 0.1633, 0.3359, 0.5845], ["Ga", 0.3263, 0.6744, 0.5875], ["Ga", 0.3305, 0.1695, 0.5858], ["Ga", 0.4978, 0.5037, 0.5861], ["Ga", 0.6619, 0.8348, 0.5825], ["Ga", 0.4969, 0.001, 0.5837], ["Ga", 0.6649, 0.341, 0.585], ["Ga", 0.8304, 0.6708, 0.5797], ["Ga", 0.831, 0.1705, 0.5845], ["N", 0.1588, 0.6663, 0.5709], ["N", 0.3292, 0.0016, 0.572], ["N", 0.1623, 0.1671, 0.5721], ["N", 0.3311, 0.5054, 0.5735], ["N", 0.4944, 0.8342, 0.5709], ["N", 0.4967, 0.3366, 0.572], ["N", 0.6584, 0.6662, 0.5703], ["N", 0.8336, 0.0038, 0.5714], ["N", 0.6643, 0.1723, 0.5716], ["N", 0.8296, 0.5013, 0.5701], ["N", 0.9989, 0.8402, 0.5697], ["N", 0.9987, 0.3386, 0.5719], ["Ga", 0.1656, 0.6661, 0.5308], ["Ga", 0.3327, 0.0004, 0.531], ["Ga", 0.1657, 0.1659, 0.5313], ["Ga", 0.3334, 0.5014, 0.5318], ["Ga", 0.4984, 0.8328, 0.5306], ["Ga", 0.4997, 0.3338, 0.5311], ["Ga", 0.6643, 0.6659, 0.53], ["Ga", 0.8347, 0.0009, 0.5309], ["Ga", 0.6666, 0.1677, 0.5309], ["Ga", 0.8332, 0.499, 0.5301], ["Ga", 0.001, 0.8357, 0.5299], ["Ga", 0.0001, 0.3344, 0.531], ["N", 0.0, 0.5, 0.5173], ["N", 0.1667, 0.8333, 0.5173], ["N", 0.0, 0.0, 0.5173], ["N", 0.1667, 0.3333, 0.5173], ["N", 0.3333, 0.6667, 0.5173], ["N", 0.3333, 0.1667, 0.5173], ["N", 0.5, 0.5, 0.5173], ["N", 0.6667, 0.8333, 0.5173], ["N", 0.5, 0.0, 0.5173], ["N", 0.6667, 0.3333, 0.5173], ["N", 0.8333, 0.6667, 0.5173], ["N", 0.8333, 0.1667, 0.5173], ["Ga", 0.0, 0.5, 0.4765], ["Ga", 0.1667, 0.8333, 0.4765], ["Ga", 0.0, 0.0, 0.4765], ["Ga", 0.1667, 0.3333, 0.4765], ["Ga", 0.3333, 0.6667, 0.4765], ["Ga", 0.3333, 0.1667, 0.4765], ["Ga", 0.5, 0.5, 0.4765], ["Ga", 0.6667, 0.8333, 0.4765], ["Ga", 0.5, 0.0, 0.4765], ["Ga", 0.6667, 0.3333, 0.4765], ["Ga", 0.8333, 0.6667, 0.4765], ["Ga", 0.8333, 0.1667, 0.4765], ["N", 0.1667, 0.6667, 0.4632], ["N", 0.3333, 1.0, 0.4632], ["N", 0.1667, 0.1667, 0.4632], ["N", 0.3333, 0.5, 0.4632], ["N", 0.5, 0.8333, 0.4632], ["N", 0.5, 0.3333, 0.4632], ["N", 0.6667, 0.6667, 0.4632], ["N", 0.8333, 1.0, 0.4632], ["N", 0.6667, 0.1667, 0.4632], ["N", 0.8333, 0.5, 0.4632], ["N", 0.0, 0.8333, 0.4632], ["N", 1.0, 0.3333, 0.4632], ["Ga", 0.1667, 0.6667, 0.4224], ["Ga", 0.3333, 1.0, 0.4224], ["Ga", 0.1667, 0.1667, 0.4224], ["Ga", 0.3333, 0.5, 0.4224], ["Ga", 0.5, 0.8333, 0.4224], ["Ga", 0.5, 0.3333, 0.4224], ["Ga", 0.6667, 0.6667, 0.4224], ["Ga", 0.8333, 1.0, 0.4224], ["Ga", 0.6667, 0.1667, 0.4224], ["Ga", 0.8333, 0.5, 0.4224], ["Ga", 0.0, 0.8333, 0.4224], ["Ga", 1.0, 0.3333, 0.4224], ["N", 0.0, 0.5, 0.4091], ["N", 0.1667, 0.8333, 0.4091], ["N", 0.0, 0.0, 0.4091], ["N", 0.1667, 0.3333, 0.4091], ["N", 0.3333, 0.6667, 0.4091], ["N", 0.3333, 0.1667, 0.4091], ["N", 0.5, 0.5, 0.4091], ["N", 0.6667, 0.8333, 0.4091], ["N", 0.5, 0.0, 0.4091], ["N", 0.6667, 0.3333, 0.4091], ["N", 0.8333, 0.6667, 0.4091], ["N", 0.8333, 0.1667, 0.4091], ["Ga", 0.0, 0.5, 0.3683], ["Ga", 0.1667, 0.8333, 0.3683], ["Ga", 0.0, 0.0, 0.3683], ["Ga", 0.1667, 0.3333, 0.3683], ["Ga", 0.3333, 0.6667, 0.3683], ["Ga", 0.3333, 0.1667, 0.3683], ["Ga", 0.5, 0.5, 0.3683], ["Ga", 0.6667, 0.8333, 0.3683], ["Ga", 0.5, 0.0, 0.3683], ["Ga", 0.6667, 0.3333, 0.3683], ["Ga", 0.8333, 0.6667, 0.3683], ["Ga", 0.8333, 0.1667, 0.3683], ["N", 0.1667, 0.6667, 0.3549], ["N", 0.3333, 1.0, 0.3549], ["N", 0.1667, 0.1667, 0.3549], ["N", 0.3333, 0.5, 0.3549], ["N", 0.5, 0.8333, 0.3549], ["N", 0.5, 0.3333, 0.3549], ["N", 0.6667, 0.6667, 0.3549], ["N", 0.8333, 1.0, 0.3549], ["N", 0.6667, 0.1667, 0.3549], ["N", 0.8333, 0.5, 0.3549], ["N", 0.0, 0.8333, 0.3549], ["N", 1.0, 0.3333, 0.3549], ["H", 0.3333, 1.0, 0.3337], ["H", 0.1667, 0.1667, 0.3337], ["H", 0.3333, 0.5, 0.3337], ["H", 0.5, 0.8333, 0.3337], ["H", 0.6667, 0.6667, 0.3337], ["H", 0.6667, 0.1667, 0.3337], ["H", 0.8333, 0.5, 0.3337], ["H", 0.0, 0.8333, 0.3337], ["H", 1.0, 0.3333, 0.3337], ["Ga", 0.0004, 0.4932, 0.9996], ["Ga", 0.1743, 0.8301, 0.9968], ["Ga", 0.0039, 0.9942, 0.997], ["Ga", 0.1691, 0.3272, 0.0005], ["Ga", 0.3412, 0.6661, 0.9985], ["Ga", 0.3339, 0.1641, 0.001], ["Ga", 0.5054, 0.4997, 0.0], ["Ga", 0.6693, 0.8306, 0.004], ["Ga", 0.5055, 0.0005, 0.0007], ["Ga", 0.6655, 0.3327, 0.0012], ["Ga", 0.8387, 0.6596, 0.999], ["Ga", 0.8367, 0.1601, 0.0036], ["N", 0.17, 0.6603, 0.0116], ["N", 0.3384, 0.9995, 0.0132], ["N", 0.1653, 0.1599, 0.0135], ["N", 0.3364, 0.4978, 0.0123], ["N", 0.5015, 0.8328, 0.0145], ["N", 0.5002, 0.3326, 0.014], ["N", 0.6726, 0.662, 0.0138], ["N", 0.8402, 0.995, 0.0145], ["N", 0.6704, 0.167, 0.0136], ["N", 0.8362, 0.494, 0.0139], ["N", 0.0057, 0.8291, 0.0117], ["N", 0.0039, 0.33, 0.0139], ["Ga", 0.1672, 0.6662, 0.053], ["Ga", 0.3334, 0.9994, 0.0537], ["Ga", 0.1655, 0.1649, 0.0539], ["Ga", 0.3337, 0.5001, 0.0536], ["Ga", 0.4993, 0.8331, 0.0546], ["Ga", 0.4997, 0.3332, 0.0544], ["Ga", 0.6679, 0.665, 0.0543], ["Ga", 0.8355, 0.999, 0.0547], ["Ga", 0.6664, 0.1666, 0.0544], ["Ga", 0.834, 0.4997, 0.0542], ["Ga", 0.0011, 0.8332, 0.0528], ["Ga", 0.0012, 0.3341, 0.0544], ["N", 0.0, 0.5, 0.0675], ["N", 0.1667, 0.8333, 0.0675], ["N", 0.0, 0.0, 0.0675], ["N", 0.1667, 0.3333, 0.0675], ["N", 0.3333, 0.6667, 0.0675], ["N", 0.3333, 0.1667, 0.0675], ["N", 0.5, 0.5, 0.0675], ["N", 0.6667, 0.8333, 0.0675], ["N", 0.5, 0.0, 0.0675], ["N", 0.6667, 0.3333, 0.0675], ["N", 0.8333, 0.6667, 0.0675], ["N", 0.8333, 0.1667, 0.0675], ["Ga", 0.0, 0.5, 0.1083], ["Ga", 0.1667, 0.8333, 0.1083], ["Ga", 0.0, 0.0, 0.1083], ["Ga", 0.1667, 0.3333, 0.1083], ["Ga", 0.3333, 0.6667, 0.1083], ["Ga", 0.3333, 0.1667, 0.1083], ["Ga", 0.5, 0.5, 0.1083], ["Ga", 0.6667, 0.8333, 0.1083], ["Ga", 0.5, 0.0, 0.1083], ["Ga", 0.6667, 0.3333, 0.1083], ["Ga", 0.8333, 0.6667, 0.1083], ["Ga", 0.8333, 0.1667, 0.1083], ["N", 0.1667, 0.6667, 0.1216], ["N", 0.3333, 1.0, 0.1216], ["N", 0.1667, 0.1667, 0.1216], ["N", 0.3333, 0.5, 0.1216], ["N", 0.5, 0.8333, 0.1216], ["N", 0.5, 0.3333, 0.1216], ["N", 0.6667, 0.6667, 0.1216], ["N", 0.8333, 1.0, 0.1216], ["N", 0.6667, 0.1667, 0.1216], ["N", 0.8333, 0.5, 0.1216], ["N", 0.0, 0.8333, 0.1216], ["N", 1.0, 0.3333, 0.1216], ["Ga", 0.1667, 0.6667, 0.1624], ["Ga", 0.3333, 1.0, 0.1624], ["Ga", 0.1667, 0.1667, 0.1624], ["Ga", 0.3333, 0.5, 0.1624], ["Ga", 0.5, 0.8333, 0.1624], ["Ga", 0.5, 0.3333, 0.1624], ["Ga", 0.6667, 0.6667, 0.1624], ["Ga", 0.8333, 1.0, 0.1624], ["Ga", 0.6667, 0.1667, 0.1624], ["Ga", 0.8333, 0.5, 0.1624], ["Ga", 0.0, 0.8333, 0.1624], ["Ga", 1.0, 0.3333, 0.1624], ["N", 0.0, 0.5, 0.1757], ["N", 0.1667, 0.8333, 0.1757], ["N", 0.0, 0.0, 0.1757], ["N", 0.1667, 0.3333, 0.1757], ["N", 0.3333, 0.6667, 0.1757], ["N", 0.3333, 0.1667, 0.1757], ["N", 0.5, 0.5, 0.1757], ["N", 0.6667, 0.8333, 0.1757], ["N", 0.5, 0.0, 0.1757], ["N", 0.6667, 0.3333, 0.1757], ["N", 0.8333, 0.6667, 0.1757], ["N", 0.8333, 0.1667, 0.1757], ["Ga", 0.0, 0.5, 0.2165], ["Ga", 0.1667, 0.8333, 0.2165], ["Ga", 0.0, 0.0, 0.2165], ["Ga", 0.1667, 0.3333, 0.2165], ["Ga", 0.3333, 0.6667, 0.2165], ["Ga", 0.3333, 0.1667, 0.2165], ["Ga", 0.5, 0.5, 0.2165], ["Ga", 0.6667, 0.8333, 0.2165], ["Ga", 0.5, 0.0, 0.2165], ["Ga", 0.6667, 0.3333, 0.2165], ["Ga", 0.8333, 0.6667, 0.2165], ["Ga", 0.8333, 0.1667, 0.2165], ["N", 0.1667, 0.6667, 0.2299], ["N", 0.3333, 1.0, 0.2299], ["N", 0.1667, 0.1667, 0.2299], ["N", 0.3333, 0.5, 0.2299], ["N", 0.5, 0.8333, 0.2299], ["N", 0.5, 0.3333, 0.2299], ["N", 0.6667, 0.6667, 0.2299], ["N", 0.8333, 1.0, 0.2299], ["N", 0.6667, 0.1667, 0.2299], ["N", 0.8333, 0.5, 0.2299], ["N", 0.0, 0.8333, 0.2299], ["N", 1.0, 0.3333, 0.2299], ["H", 0.3333, 1.0, 0.2511], ["H", 0.1667, 0.1667, 0.2511], ["H", 0.3333, 0.5, 0.2511], ["H", 0.5, 0.8333, 0.2511], ["H", 0.6667, 0.6667, 0.2511], ["H", 0.6667, 0.1667, 0.2511], ["H", 0.8333, 0.5, 0.2511], ["H", 0.0, 0.8333, 0.2511], ["H", 1.0, 0.3333, 0.2511], ["O", 0.6562, 0.4074, 0.8027], ["Ga", 0.0757, 0.0566, 0.7282], ["Ga", 0.3207, 0.3328, 0.6401], ["N", 0.8343, 0.1766, 0.6245], ["O", 0.7455, 0.9437, 0.6663], ["Ga", 0.8203, 0.7182, 0.7034], ["Al", 0.411, 0.4863, 0.894], ["Al", 0.5441, 0.6748, 0.945], ["O", 0.7301, 0.7408, 0.9246], ["O", 0.4895, 0.5593, 0.7772], ["N", 0.9862, 0.9409, 0.8224], ["O", 0.7086, 0.9382, 0.8203], ["O", 0.36, 0.8756, 0.7267], ["Ga", 0.1694, 0.9943, 0.6402], ["N", 0.0106, 0.9885, 0.9558], ["Ga", 0.482, 0.3361, 0.944], ["O", 0.5378, 0.2506, 0.9113], ["Ga", 0.9439, 0.7554, 0.8172], ["Ga", 0.3416, 0.2029, 0.7536], ["O", 0.0314, 0.6774, 0.7881], ["O", 0.0006, 0.2234, 0.794], ["N", 0.5306, 0.328, 0.6741], ["Ga", 0.9892, 0.5631, 0.6984], ["O", 0.1429, 0.3049, 0.962], ["Ga", 0.8398, 0.667, 0.9265], ["Ga", 0.7105, 0.6585, 0.862], ["O", 0.642, 0.3354, 0.9625], ["O", 0.5671, 0.8736, 0.7591], ["O", 0.4658, 0.8126, 0.8624], ["Ga", 0.8102, 0.4219, 0.9426], ["O", 0.7498, 0.0567, 0.7216], ["O", 0.3315, 0.1938, 0.9634], ["Ga", 0.7838, 0.4458, 0.8329], ["N", 0.8115, 0.5047, 0.9076], ["O", 0.28, 0.4541, 0.8699], ["Ga", 0.8407, 0.2147, 0.8887], ["O", 0.7176, 0.9734, 0.921], ["O", 0.3871, 0.7599, 0.6771], ["O", 0.0774, 0.6835, 0.6682], ["Ga", 0.5612, 0.1148, 0.856], ["O", 0.5952, 0.6323, 0.8304], ["Ga", 0.9829, 0.291, 0.9464], ["Ga", 0.6534, 0.2733, 0.6904], ["Ga", 0.1202, 0.3453, 0.6998], ["Ga", 0.9821, 0.6095, 0.8836], ["O", 0.9677, 0.4392, 0.961], ["O", 0.3723, 0.6161, 0.7375], ["O", 0.0465, 0.9313, 0.7588], ["O", 0.2746, 0.3505, 0.6786], ["O", 0.1546, 0.7067, 0.8683], ["O", 0.4411, 0.7816, 0.8046], ["Ga", 0.8148, 0.3273, 0.641], ["O", 0.8283, 0.6867, 0.6169], ["O", 0.9528, 0.4999, 0.6238], ["O", 0.4387, 0.3803, 0.7331], ["N", 0.3457, 0.3232, 0.9148], ["O", 0.483, 0.657, 0.9096], ["Ga", 0.3829, 0.2916, 0.6982], ["O", 0.3918, 0.6989, 0.9604], ["Ga", 0.7299, 0.8803, 0.7436], ["O", 0.1937, 0.5069, 0.7823], ["Ga", 0.9893, 0.1648, 0.6389], ["O", 0.8614, 0.0152, 0.766], ["N", 0.7846, 0.6666, 0.6655], ["Ga", 0.6335, 0.5692, 0.7974], ["O", 0.7311, 0.8344, 0.8686], ["O", 0.6668, 0.0687, 0.8774], ["O", 0.5758, 0.1005, 0.818], ["N", 0.9929, 0.9941, 0.6301], ["Ga", 0.1513, 0.3292, 0.7686], ["O", 0.4374, 0.1366, 0.7706], ["O", 0.9115, 0.4061, 0.8157], ["N", 0.0669, 0.2361, 0.7336], ["O", 0.2931, 0.6887, 0.6232], ["O", 0.0102, 0.7682, 0.9095], ["Ga", 0.3339, 0.9986, 0.7038], ["Ga", 0.1029, 0.3508, 0.8788], ["Ga", 0.6041, 0.9712, 0.7947], ["Ga", 0.8004, 0.8239, 0.6419], ["O", 0.5761, 0.5006, 0.881], ["O", 0.418, 0.8706, 0.9115], ["Ga", 0.3557, 0.1599, 0.8972], ["Ga", 0.9559, 0.664, 0.6394], ["O", 0.4899, 0.4826, 0.6264], ["Ga", 0.8742, 0.1897, 0.7532], ["O", 0.5072, 0.0057, 0.6221], ["O", 0.8102, 0.6966, 0.7859], ["O", 0.8338, 0.1354, 0.9652], ["N", 0.3017, 0.9712, 0.665], ["N", 0.2152, 0.8402, 0.9589], ["Al", 0.6476, 0.3914, 0.89], ["O", 0.7823, 0.2468, 0.9246], ["O", 0.1905, 0.0485, 0.9137], ["O", 0.2131, 0.2053, 0.7783], ["O", 0.5164, 0.5133, 0.9607], ["O", 0.5365, 0.139, 0.7153], ["O", 0.6687, 0.8475, 0.6204], ["O", 0.6704, 0.3581, 0.6248], ["Ga", 0.5834, 0.8592, 0.894], ["O", 0.5268, 0.9993, 0.9613], ["O", 0.9222, 0.3771, 0.7554], ["O", 0.9689, 0.4126, 0.8776], ["Ga", 0.5164, 0.5692, 0.7378], ["Ga", 0.1838, 0.1865, 0.9387], ["O", 0.6653, 0.3142, 0.8588], ["Ga", 0.8672, 0.9807, 0.8444], ["O", 0.8403, 0.3995, 0.6803], ["Al", 0.8481, 0.0447, 0.6931], ["O", 0.8552, 0.6181, 0.9624], ["O", 0.9794, 0.2037, 0.6773], ["Ga", 0.4662, 0.1289, 0.6457], ["N", 0.3282, 0.1691, 0.6262], ["Al", 0.3718, 0.8423, 0.9469], ["Ga", 0.3168, 0.6956, 0.7102], ["O", 0.6418, 0.1537, 0.6617], ["Ga", 0.3829, 0.6541, 0.7763], ["O", 0.1254, 0.8242, 0.6218], ["Ga", 0.6646, 0.006, 0.6394], ["O", 0.9235, 0.9454, 0.7059], ["Ga", 0.0193, 0.0355, 0.7883], ["N", 0.2641, 0.1153, 0.7177], ["N", 0.9316, 0.6591, 0.7224], ["O", 0.0176, 0.2429, 0.9114], ["Ga", 0.8244, 0.9154, 0.9426], ["O", 0.1348, 0.5218, 0.7049], ["Ga", 0.3214, 0.8419, 0.8782], ["Ga", 0.5575, 0.0134, 0.7369], ["N", 0.9449, 0.1753, 0.8573], ["Ga", 0.9454, 0.2672, 0.8259], ["Ga", 0.6364, 0.4885, 0.6494], ["Al", 0.686, 0.0848, 0.9428], ["O", 0.1581, 0.3147, 0.624], ["Ga", 0.1134, 0.8959, 0.9376], ["Ga", 0.9545, 0.7316, 0.7579], ["N", 0.6831, 0.7149, 0.7269], ["O", 0.6673, 0.8216, 0.9663], ["Ga", 0.2701, 0.7794, 0.6524], ["N", 0.8591, 0.6268, 0.8485], ["Ga", 0.0158, 0.5035, 0.7825], ["Ga", 0.5505, 0.7742, 0.8339], ["O", 0.6799, 0.1352, 0.7693], ["O", 0.3812, 0.0409, 0.8704], ["Ga", 0.5947, 0.2253, 0.7896]]}, "definitions": "The barrier for holes is the channel's valence edge less the insulator's, and that for electrons is the insulator's conduction edge less the channel's. By our own rule, the glass's valence edge passes over one filled level for every 20 anions, which in oxides usually puts it 0.2 to 0.7 eV under the highest, and with nitrogen can put it further. Its conduction edge passes over up to as many empty levels that are spread over fewer than ten atoms.", "run_times": ["r²SCAN and HSE06 on the channel's crystal (4 atoms): 11 s on 16 vCPUs (Intel Xeon).", "melt, quench and vibrations of the glass with PET-MAD, 6 runs (123 atoms): 2,472 to 3,175 s each on 4 vCPUs (AMD EPYC).", "r²SCAN relaxation of the glass in the DFT code, 6 runs (123 atoms): 132 to 253 s each on 16 vCPUs (AMD EPYC, Intel Xeon).", "levels of the glass in the DFT code, once with HSE06 and twice with dielectric-dependent PBE0, 6 runs (123 atoms): 309 to 691 s each on 16 vCPUs (AMD EPYC, Intel Xeon).", "melt and quench of the insulator on the channel with PET-MAD, 10 runs (311 atoms): 1,195 to 1,805 s each on 16 vCPUs (AMD EPYC, Intel Xeon).", "r²SCAN relaxation of the stack in the DFT code, 10 runs (401 atoms): 343 to 696 s each on 16 vCPUs (AMD EPYC, Intel Xeon)."]}